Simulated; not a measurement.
{"film": "amorphous HfSiO₄", "guest": "Ca", "method": "Plane-wave PAW DFT in our DFT code, at Γ, in fixed periodic cells with one added atom of the guest. Many starts were proposed by a learned potential, and r²SCAN found every structure here, with a cutoff of 330 eV, coarse grids and a held total spin. Energies are single points at those structures, with a free spin and the program's search for lower electronic states, in r²SCAN, r²SCAN+rVV10 and PBEsol at 570 eV, and in HSE06 and DD-PBE0 at 510 eV. (The cutoffs are smooth, and the program's warnings quote their upper ends, 10% higher.) Another method may prefer another site, spin or path than r²SCAN's. DD-PBE0 is PBE0 with 1/ε∞ of exact exchange, here 0.33. A full shell with a wide gap was tested for a magnetic state only in r²SCAN. There is no spin–orbit coupling, and no thermal or zero-point term. A cell's highest filled and lowest empty Kohn–Sham levels are given where they lie at the guest, shifted for its images, which can put them outside the gap.", "cells": "The film is modelled by 6 periodic cells, with no surface, which were chosen from 8 for a low energy, a wide gap and few dangling bonds. First the learned potential PET-MAD-S 1.6 quenched them from the melt at a median rate of about 70 K/ps, with springs to keep hot anions from pairing. r²SCAN, in an earlier build of our DFT code, then aged each by keeping whichever of over 100 local disturbances lowered it, and r²SCAN+rVV10 relaxed it to zero stress. This record uses 3 of them.", "check_against_measurements": "We found no measured energy of solution or charge level to check these against. Ten ions' bonds in silica, two silicate glasses and As₂Se₃ were a mean of 3.7% from those in X-ray absorption, and mostly too long, which missed our mark of 3%. The measured ions have compensating charges nearby, which these lack, and six are in a glass of another composition.", "known_errors": "Cells scatter by a median 0.14 eV, and in 10 trials another seed's first search moved the stablest energy by a mean of 0.15 eV (each about 6% of a typical one), and at worst by 0.65 eV. In cells four times as large, 9 energies at charge +1 moved by a mean of 0.02 eV (about 1%), 16 at +2 by 0.10 eV (2%), and 10 at higher charges by 0.25 eV (5%), and at worst by 0.53 eV. About a tenth of charged sites have a potential that is centred away from the guest, and can be further off. VASP's r²SCAN, at the same structures, differed from 21 energies of solution by a mean of 0.04 eV (1.5%). A search twice as hard found a site over 0.1 eV lower for 16 of 81 charges, and ended that much higher for 3. Real films have rarer and deeper sites, and other defects, than a few small cells do, and their density may differ.", "film_alone": {"atoms_in_a_cell": {"Hf": 18, "O": 72, "Si": 18}, "density_g_per_cm3": 5.52, "r²SCAN_permittivity_at_Γ_as_a_median_of_three_cells": {"static": 8.7, "optical": 3.03}, "gap_at_Γ_eV": {"r²SCAN": 4.81, "r²SCAN+rVV10": 4.77, "PBEsol": 4.25, "HSE06": 5.96, "DD-PBE0": 7.52}}, "definitions": "An energy of solution is that of moving one atom from its own crystal (fcc Ca, relaxed in each semilocal method on a dense mesh), or from the vacuum, to the lowest site found in a cell. Any electrons go to or from the middle of that method's gap. A real contact sets another Fermi level, and each eV higher adds the charge × 1 eV, so a negative energy needn't mean that the metal dissolves. A charge is the whole cell's, and needn't be the guest's oxidation state. Its images are corrected by Kumagai and Oba's scheme. Charges from 0 to +2 were tried. A learned potential relaxed over 100 starts in a cell, in its voids and its bonds, and at each charge r²SCAN relaxed the lowest few and some others. In cell 1 r²SCAN also started from low sites found there for Zr, In and Ag. In cell 2 r²SCAN also started from low sites found there for Au, Sb and Pt. In cell 3 r²SCAN also started from low sites found there for Ag, Mo and Sc. The guest replaces no atom, so a slow reaction with the film could end lower. A charge has values only if r²SCAN leaves no loose electron, hole or spin in the film in at least half of the cells, though the film's own bonds may take up or give a pair of electrons. A level under 0 or over the gap lies in a band. Two of the film's atoms count as bonded up to 0.33 Å over their covalent radii's sum, unless both are Si, Ge, B or P and they share two or more N, O or C neighbours. A bond is listed as broken or made only if their distance also changes by over 0.5 Å, and a metal's contacts with metals, Si or Ge aren't listed.", "stablest_charge_at_mid-gap": {"r²SCAN": "+2", "r²SCAN+rVV10": "+2", "PBEsol": "+2", "HSE06": "+2", "DD-PBE0": "+2"}, "its_mean_energy_of_solution_eV": {"from_its_crystal": {"r²SCAN": -4.8, "r²SCAN+rVV10": -5.01, "PBEsol": -4.46}, "from_the_free_atom": {"r²SCAN": -6.9, "r²SCAN+rVV10": -7.25, "PBEsol": -6.57, "HSE06": -6.73, "DD-PBE0": -7.02}}, "mean_charge_levels_over_the_valence_edge_eV": {"r²SCAN": {"+2/0": 3.8}, "r²SCAN+rVV10": {"+2/0": 3.78}, "PBEsol": {"+2/0": 3.39}, "HSE06": {"+2/0": 4.6}, "DD-PBE0": {"+2/0": 5.52}}, "methods_agree_on": {"the_stablest_charge": true, "the_sign_from_its_crystal": true, "the_sign_from_the_free_atom": true}, "by_charge": {"0": {"mean_from_its_crystal_eV": {"r²SCAN": -2.01, "r²SCAN+rVV10": -2.23, "PBEsol": -1.92}, "mean_from_the_free_atom_eV": {"r²SCAN": -4.12, "r²SCAN+rVV10": -4.46, "PBEsol": -4.03, "HSE06": -3.49, "DD-PBE0": -3.51}, "r²SCAN_lowest_sites": {"cell 1": {"from_its_crystal_eV": -2.15, "film's_bonds_changed": {"broken": {"Hf–O": 2, "Si–O": 2}, "made": {"Hf–O": 5}}, "neighbours_Å": "O 2.40, O 2.43, O 2.60, O 2.61, O 2.65, O 2.79, O 2.96, Si 3.04", "guest's_Bader_charge_e": 1.64, "cell's_moment_μB": 0, "highest_filled_level": {"over_the_film's_valence_edge_eV": 1.97, "share_on_the_guest": 0.1}, "atoms_within_3.6_Å_of_the_guest_xyz": "O -1.65 1.18 1.29; O 2.02 -1.16 -0.71; O 1.05 2.15 -1.00; O 0.42 -2.41 0.91; O -2.39 -1.14 -0.08; O 0.07 -0.44 -2.75; O -2.11 0.59 -1.99; Si 1.75 0.17 2.48; Si -1.05 0.65 -3.21; Si -3.20 -0.37 -1.28; Si -1.21 2.49 2.13; O -0.17 3.30 1.18; Si 0.51 3.49 -0.28; Si 3.23 -0.41 -1.46"}, "cell 2": {"from_its_crystal_eV": -1.96, "film's_bonds_changed": {"broken": {"Hf–O": 3, "Si–O": 1}, "made": {"Hf–O": 4}}, "neighbours_Å": "O 2.25, O 2.37, O 2.49, O 2.55, O 2.58, O 2.70, O 2.98", "guest's_Bader_charge_e": 1.67, "cell's_moment_μB": 0, "atoms_within_3.6_Å_of_the_guest_xyz": "O -1.48 -1.52 -0.75; O 1.14 -1.92 -0.80; O -1.31 1.09 -1.82; O -0.25 -1.96 1.60; O 2.17 1.16 0.76; O -1.52 1.17 1.90; O 0.83 2.80 -0.60; Hf -0.43 -3.16 0.03; O 1.56 -0.24 2.85; Si 2.36 2.31 -0.41; Si 2.00 1.19 2.40; Hf -2.81 -0.81 -1.91; Si 1.09 -2.48 -2.30; Si -2.82 1.69 -1.38"}, "cell 3": {"from_its_crystal_eV": -1.93, "film's_bonds_changed": {"broken": {"Hf–O": 3}, "made": {"Hf–O": 2}}, "neighbours_Å": "O 2.18, O 2.26, O 2.29, O 2.30, O 2.75", "guest's_Bader_charge_e": 1.64, "cell's_moment_μB": 0, "atoms_within_3.6_Å_of_the_guest_xyz": "O -1.50 0.52 -1.49; O 0.23 1.13 1.94; O 0.94 -0.27 -2.07; O -1.34 -1.67 0.83; O 2.65 0.64 -0.35; Si 2.48 -0.36 -1.63; Hf -0.41 0.97 -3.12; Si -2.65 -1.33 1.74; Si 1.14 0.76 3.25; O 2.78 -1.88 -1.13"}}}, "+2": {"mean_from_its_crystal_eV": {"r²SCAN": -4.8, "r²SCAN+rVV10": -5.01, "PBEsol": -4.46}, "mean_from_the_free_atom_eV": {"r²SCAN": -6.9, "r²SCAN+rVV10": -7.25, "PBEsol": -6.57, "HSE06": -6.73, "DD-PBE0": -7.02}, "r²SCAN_lowest_sites": {"cell 1": {"from_its_crystal_eV": -4.95, "charge_correction_in_that_eV": 0.97, "film's_bonds_changed": {"broken": {"Hf–O": 2}, "made": {"Hf–O": 3}}, "neighbours_Å": "O 2.28, O 2.34, O 2.47, O 2.53, O 2.54, O 2.69, O 2.72", "guest's_Bader_charge_e": 1.68, "cell's_moment_μB": 0, "atoms_within_3.6_Å_of_the_guest_xyz": "O 2.06 -0.88 -0.46; O 0.54 0.98 2.06; O 0.15 -0.04 -2.47; O 0.38 -2.14 1.29; O -2.38 -0.84 0.31; O -2.03 0.83 -1.55; O 1.05 2.35 -0.88; Si -1.12 0.94 -2.89; Si -0.48 2.31 2.33; Si -3.20 -0.09 -0.90; O -1.97 2.02 1.81; Hf 2.40 -2.40 0.90; Si 1.83 0.46 2.97; Si 3.33 -0.14 -1.19; Si 0.22 -1.50 -3.25"}, "cell 2": {"from_its_crystal_eV": -4.67, "charge_correction_in_that_eV": 0.78, "film's_bonds_changed": {"broken": {"Hf–O": 1}}, "neighbours_Å": "O 2.36, O 2.43, O 2.45, O 2.47, O 2.62, O 2.68, O 2.81, O 3.00", "guest's_Bader_charge_e": 1.68, "cell's_moment_μB": 0, "atoms_within_3.6_Å_of_the_guest_xyz": "O -1.53 -1.46 -1.07; O -0.39 -1.96 1.39; O 1.10 -1.96 -0.97; O -1.82 1.22 -1.14; O -1.49 1.05 1.88; O 2.33 1.14 0.67; O 0.97 2.50 -0.84; O 1.50 -0.34 2.58; Hf -0.48 -3.12 -0.20; Si 2.05 1.10 2.29; Si 2.55 2.24 -0.52; Hf -3.02 -0.44 -1.63; Si -0.79 2.43 2.48; O 0.85 2.18 2.68"}, "cell 3": {"from_its_crystal_eV": -4.76, "charge_correction_in_that_eV": 0.87, "film's_bonds_changed": {"made": {"Hf–O": 1}}, "neighbours_Å": "O 2.31, O 2.35, O 2.42, O 2.58, O 2.58, O 2.58, O 2.70", "guest's_Bader_charge_e": 1.68, "cell's_moment_μB": 0, "atoms_within_3.6_Å_of_the_guest_xyz": "O -0.55 0.47 -2.19; O -0.57 -1.09 2.00; O 1.95 -1.42 -0.15; O 0.11 1.60 2.01; O 0.23 2.43 -0.82; O -2.29 0.86 0.82; O -0.06 -2.19 -1.57; Si -0.14 2.02 -2.37; Hf -1.50 0.66 2.66; Si 1.51 -2.52 -1.31; Hf -1.08 -1.39 -3.09"}}}}, "charges_with_no_value": {"+1": "In r²SCAN an electron lies in the film, away from the guest, in most or all of the cells."}, "doubts": ["Some of these results are doubtful; see the notes after them."], "notes_on_the_results": {"doubts": ["At charge 0 in cell 3, in r²SCAN, r²SCAN+rVV10, PBEsol, HSE06 and DD-PBE0, an electron lies in the film, away from the guest.", "At charge +2 in cell 3, a site that was lower only by the film's own settling was passed over."]}, "run_times": ["the guest's starting places, by geometry alone, 3 runs: 5 to 10 s each on 4 vCPUs (AMD EPYC 9755).", "relaxations with a learned potential, and not DFT, 18 runs (109 atoms): 6 to 21 s each on one shared H100.", "relaxations at each charge, in r²SCAN at the searches' cutoff, in our DFT code, 3 runs (109 atoms): 39 to 49 s each on one H100.", "relaxations at each charge, in r²SCAN at the searches' cutoff, in our DFT code, 7 runs (109 atoms): 165 to 505 s each on 4 vCPUs (AMD EPYC 9755).", "relaxations of the film with the guest taken out, in r²SCAN at the searches' cutoff, in our DFT code, 6 runs (108 atoms): 113 to 578 s each on 4 vCPUs (AMD EPYC 9755).", "single points in r²SCAN, with the search for lower states, in our DFT code, 3 runs (108 atoms): 99 to 175 s each on 8 vCPUs (AMD EPYC 9755).", "single points in r²SCAN, then r²SCAN+rVV10, then PBEsol, with the search for lower states, in our DFT code, 9 runs (108 to 109 atoms): 161 to 271 s each on 8 vCPUs (AMD EPYC, AMD EPYC 9755).", "single points in HSE06, then DD-PBE0, with the search for lower states, in our DFT code, 3 runs (108 atoms): 18 to 23 s each on one H200.", "single points in HSE06, then DD-PBE0, with the search for lower states, in our DFT code, 6 runs (109 atoms): 17 to 32 s each on one H100.", "the free atom in r²SCAN, in our DFT code (1 atoms): 54 s on 8 vCPUs (AMD EPYC).", "the free atom in r²SCAN+rVV10, in our DFT code (1 atoms): 56 s on 8 vCPUs (AMD EPYC).", "the free atom in PBEsol, in our DFT code (1 atoms): 7 s on 8 vCPUs (AMD EPYC).", "the free atom in HSE06, in our DFT code (1 atoms): 33 s on 8 vCPUs (AMD EPYC).", "the free atom in DD-PBE0, in our DFT code (1 atoms): 50 s on 8 vCPUs (AMD EPYC 9755).", "the guest's own crystal, relaxed in r²SCAN, in our DFT code (1 atoms): 35 s on 8 vCPUs (AMD EPYC).", "the guest's own crystal, relaxed in r²SCAN+rVV10, in our DFT code (1 atoms): 47 s on 8 vCPUs (AMD EPYC).", "the guest's own crystal, relaxed in PBEsol, in our DFT code (1 atoms): 14 s on 8 vCPUs (AMD EPYC)."]}